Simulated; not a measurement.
{"formula": "Cu3Au", "space_group": "Pm-3m", "property": "relaxed structure and ground state", "method": {"name": "BEEF-vdW", "program": "VASP 6.6.1", "in_general": "The crystal is relaxed with density functional theory in VASP, a plane-wave PAW code, using BEEF-vdW, a nonlocal van der Waals functional that was trained on molecules, solids and surfaces, with spin. DFT starts from a learned potential's guess (PET-MAD or PET-OMat) where that lies near the starting structure, and from the starting structure too where the guess goes far. A few collinear magnetic orders are tried wherever a moment survives, and the relaxation keeps the starting symmetry unless such an order lowers it. All this is at 0 K, for perfectly ordered crystals, without zero-point energy, spin–orbit coupling or a Hubbard U. VASP gives the energies, forces and stresses, and our own optimiser moves the atoms and the cell, with the stress corrected for the finite cutoff.", "caveats": ["It also exists as a random alloy. This is the ordered form, which has the same cubic axes."]}, "structure": {"cell": {"a": 3.823}, "sites": [["Cu", "3c", 0, 0.5, 0.5], ["Au", "1a", 0, 0, 0]], "relaxed_in": "BEEF-vdW", "starting_structure": "a measured one from the Crystallography Open Database", "before_relaxation": {"space_group": "Pm-3m", "cell": {"a": 3.74}, "sites": [["Cu", "3c", 0, 0.5, 0.5], ["Au", "1a", 0, 0, 0]]}}, "values": {"volume_Å3_per_atom": 13.97, "density_g_per_cm3": 11.52, "formation_energy_eV_per_atom": -0.027, "band_gap_eV": 0.0, "magnetic_order": "none"}, "measured": ["Measured at an unlisted temperature: a = 3.740 Å (Crystal Structures, page 89, 1973; COD 9013496). The relaxed volume is 6.8% larger."], "notes_on_the_results": {"notes": ["Relaxed Cu₃Au: space group Pm-3m, 4 atoms in the primitive cell, 13.97 Å³ per atom, 11.52 g/cm³", "Neighbours: Cu has 8 Cu at 2.70 Å and 4 Au at 2.70 Å [cuboctahedron]. Au has 12 Cu at 2.70 Å [cuboctahedron]. The shortest Au–Au distance is 3.82 Å.", "Formation energy: −0.027 eV per atom, from fcc Cu (space group Fm-3m) and fcc Au (space group Fm-3m).", "Magnetism: no moments. No lower state came from starting with parallel spins.", "Band gap (BEEF-vdW): none, so it is a metal. The density of states at the Fermi level, averaged over about 0.1 eV, is 0.28 per eV per atom."]}, "run_times": {"this_calculation": ["VASP, BEEF-vdW single point, 3 runs (4 atoms, light settings): from 18 s (5×5×5 k-mesh, spin-polarised) to 53 s (500 k-points, spin-polarised) on 16 vCPUs (AMD EPYC), summing to 97 s.", "The learned potential PET-OMat, finite-difference Hessian to precondition DFT's relaxation, 2 runs (4 atoms): 11 s each on 4 vCPUs (AMD EPYC).", "VASP, BEEF-vdW relaxation, 2 runs (4 atoms, 3 steps): 62 s (500 k-points) and 1.7 min (2,048 k-points) on 16 vCPUs.", "VASP, BEEF-vdW single point with band energies (4 atoms, 864 k-points, bands at 85 k-points): 26 s on 16 vCPUs (Intel Xeon).", "Together these used 78 vCPU-minutes."]}}